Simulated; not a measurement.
{"formula": "Ba3Pt2Zn3", "space_group": "Cmcm", "property": "relaxed structure and formation energy", "method": {"name": "r²SCAN", "program": "our DFT code", "known_error": "On alloys and other crystals with few anions or none in our tests, it missed measured formation enthalpies by 0.05 eV per atom and volumes by 1.5% on average. Its competing phases and elements may have used any of our builds. Put on one zero, their energies agreed within 0.13 meV per atom in nine of ten, but about one magnetic run in fifty ended in another state."}, "notes": ["A learned potential took the relaxation's first steps, and DFT finished it. No distortion of lower symmetry was looked for, except any that an order of spins or orbitals brings, so the crystal may be unstable against one.", "The values with spin–orbit coupling rest on a further run, with no atom moved. All the others leave it out. In our tests on six compounds, our DFT code and VASP differed by 0.01 eV per atom on average in the coupling's effect on the formation energy.", "The hull is built from a list of measured and predicted phases of these elements, in the same method. Most of those were relaxed by a learned potential and then loosely by DFT, which in a few left the potential's cell as it was.", "In our tests the cohesive energies of 22 transition metals missed by 0.4 eV per atom on average, and a compound carries its elements' errors in proportion.", "The states at the Fermi level are averaged over about 0.1 eV.", "A label such as Ba1 counts that element's sites, in the structure's order.", "The formation energy is relative to bcc Ba, fcc Pt and hcp Zn.", "Our list of phases has no other structure of this formula, so none was compared."], "values": {"formation_energy_eV_per_atom": -0.599, "energy_above_hull_meV_per_atom": 20, "cohesive_energy_eV_per_atom": 3.33, "band_gap_eV": 0.0, "states_at_fermi_level_per_eV_per_atom": 0.57, "unenhanced_sommerfeld_coefficient_mJ_per_K2_per_mol_of_atoms": 1.35, "density_g_per_cm3": 7.33, "volume_Å3_per_atom": 28.27, "magnetic_order": "none", "formation_energy_with_spin_orbit_eV_per_atom": -0.575, "band_gap_with_spin_orbit_eV": 0.0, "states_at_fermi_level_with_spin_orbit_per_eV_per_atom": 0.59, "dimensions_of_bonding": 3, "is_polar": false, "nearest_neighbours_Å": {"Pt–Zn": 2.59, "Ba–Zn": 3.27, "Ba–Pt": 3.32}, "neighbours": {"Ba1": "5 Zn (2 at 3.27, 2 at 3.29 and 1 at 3.62 Å), 4 Pt at 3.32 Å and 8 Ba (4 at 4.32, 2 at 4.39 and 2 at 4.49 Å)", "Ba2": "4 Pt (2 at 3.33, 1 at 3.53 and 1 at 3.63 Å), 7 Zn at 3.38 to 3.70 Å and 7 Ba at 4.32 to 4.49 Å", "Pt": "3 Zn (2 at 2.59 and 1 at 2.60 Å) and 6 Ba at 3.32 to 3.63 Å", "Zn1": "2 Pt at 2.60 Å (118° apart) and 7 Ba (2 at 3.27, 1 at 3.62 and 4 at 3.70 Å)", "Zn2": "2 Pt at 2.59 Å, 1 Zn at 2.69 Å and 6 Ba at 3.29 to 3.53 Å"}, "lowest_mixture_of_other_formulas": [{"formula": "BaPtZn", "space_group": "P6_3/mmc", "share_of_atoms": 0.45, "formation_energy_eV_per_atom": -0.738, "structure_is_from": "OQMD"}, {"formula": "Ba2PtZn", "space_group": "R3m", "share_of_atoms": 0.4, "formation_energy_eV_per_atom": -0.618, "structure_is_from": "Alexandria"}, {"formula": "BaZn5", "space_group": "Cmcm", "share_of_atoms": 0.15, "formation_energy_eV_per_atom": -0.26, "structure_is_from": "the Materials Project"}], "energy_above_that_mixture_meV_per_atom": 20}, "structure": {"cell": {"a": 4.391, "b": 12.096, "c": 17.033}, "sites": [["Ba", "4c", 0, 0.0592, 0.25], ["Ba", "8f", 0, 0.3528, 0.0884], ["Pt", "8f", 0, 0.3501, 0.6191], ["Zn", "4c", 0, 0.7598, 0.25], ["Zn", "8f", 0, 0.0767, 0.0572]], "relaxed_in": "r²SCAN", "before_relaxation": {"source": "a calculated one from the Alexandria database", "space_group": "Cmcm", "cell": {"a": 4.447, "b": 12.173, "c": 17.2}, "sites": [["Ba", "4c", 0, 0.0614, 0.25], ["Ba", "8f", 0, 0.3534, 0.0878], ["Pt", "8f", 0, 0.3485, 0.619], ["Zn", "4c", 0, 0.7633, 0.25], ["Zn", "8f", 0, 0.0775, 0.0575]]}}, "notes_on_the_results": {"notes": ["The relaxed crystal is itself among the listed phases, one from Alexandria.", "No lower state came from starting with parallel or opposed spins."]}, "run_times": {"relaxation_and_ground_state": ["The learned potential PET-MAD, first guess at the structure, which DFT may not use (16 atoms): 13 s on 4 vCPUs (AMD EPYC).", "Our DFT code, r²SCAN single point, 2 runs (16 atoms): 26 s (96 k-points, light settings) and 49 s (24 k-points, spin-polarised) on 4 vCPUs (AMD EPYC).", "Our DFT code, r²SCAN single point, 9 runs: from 14 s (16 atoms, 96 k-points, spin-polarised, light settings) to 50 s (32 atoms, 48 k-points, spin-polarised, light settings) on 16 vCPUs (AMD EPYC), summing to 3.7 min.", "Our DFT code, r²SCAN relaxation (16 atoms, 120 k-points, 5 steps): 23 s on 16 vCPUs (AMD EPYC).", "Our DFT code, r²SCAN single point with band energies (16 atoms, 120 k-points, bands at 112 k-points): 32 s on 16 vCPUs (AMD EPYC).", "Our DFT code, r²SCAN single point with density of states (16 atoms, 54 k-points, 432-point k-mesh for the density of states): 19 s on 16 vCPUs (AMD EPYC).", "Our DFT code, r²SCAN+SOC single point with density of states (16 atoms, 54 k-points, 432-point k-mesh for the density of states): 45 s on 16 vCPUs (AMD EPYC).", "Together these used 97 vCPU-minutes."]}}